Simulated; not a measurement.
{"formula": "Rb5CuO2(CO3)", "space_group": "Pmm2", "property": "band gap", "method": {"name": "HSE06, without phonons or spin–orbit coupling, but for the values that name the coupling", "program": "dft", "known_error": "In our tests on 80 compounds of Cu or Ag, HSE06 missed the measured gap by 0.35 eV on average, and was usually too narrow."}, "notes": ["Coordinates of k are in the reciprocal axes of the conventional cell.", "The remaining notes are on the crystal's structure and ground state.", "r²SCAN binds monovalent Cu in oxides too weakly against divalent Cu and the metal, by about 0.1 eV for each Cu atom in our test against measurement. So it makes Cu₂O unstable against CuO and Cu, though the real one is stable."], "values": {"band_gap_eV": 2.19, "gap_type": "indirect, but nearly direct", "valence_top_at": "zone-boundary point k = (0, 0.5, 0)", "conduction_bottom_at": "Γ", "least_direct_gap_eV": 2.21, "least_direct_gap_at": "Γ", "band_gap_with_spin_orbit_eV": 2.19}, "structure": {"cell": {"a": 5.439, "b": 9.228, "c": 5.639}, "sites": [["Rb", "1a", 0, 0, 0], ["Rb", "2g", 0, 0.2685, 0.4732], ["Rb", "2h", 0.5, 0.2718, 0.9656], ["Cu", "1b", 0, 0.5, 0.9722], ["C", "1c", 0.5, 0, 0.5178], ["O", "1c", 0.5, 0, 0.7475], ["O", "2g", 0, 0.3063, 0.9729], ["O", "2h", 0.5, 0.1219, 0.404]], "relaxed_in": "r²SCAN", "starting_structure": "a calculated one, made by putting other elements into a structure from the Materials Project or the Crystallography Open Database and relaxing it with the learned potential PET-OMat"}, "ground_state": {"method": "r²SCAN", "program": "dft", "energy_above_hull_meV_per_atom": 42, "band_gap_eV": 1.06, "magnetic_order": "none"}, "notes_on_the_results": {"notes": ["Spin–orbit coupling doesn't change the gap in r²SCAN on this structure, and so is taken not to change HSE06's."]}, "run_times": {"this_property": ["HSE06 single point with band energies (12 atoms, 75 k-points, bands at 7 k-points): 37 s on 16 vCPUs (Intel Xeon).", "r²SCAN+SOC single point with band energies (12 atoms, 36 k-points, with a search for the band edges over many further k-points): 55 s on 16 vCPUs (Intel Xeon).", "Together these used 25 vCPU-minutes.", "Of these, the runs added for a study of the band edges with spin–orbit coupling (methods run: r²SCAN+SOC) used 15 vCPU-minutes.", "A calculation may also rest on runs that weren't added for it."]}}